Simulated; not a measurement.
{"property": "core-level binding energies and their shifts (XPS)", "surface": "fluorinated wurtzite ZnO(10-10), with 11.9 F per nm²", "species": "MoO2Cl2 (dichlorodioxomolybdenum), after a reaction on the surface. It is split into ClMoO2 (bonded to the surface's F, O and Zn) and Cl (bonded to the surface's Zn). Within the adsorbate 1 Mo–Cl bond opened. Within the slab 2 Zn–F and 1 Zn–O bonds opened and 3 Zn–F and 1 Zn–O bonds formed.", "structure_from": "r²SCAN+rVV10 in our DFT code relaxed it, after a search with a learned potential. That search was for the whole adsorbate and met this product on the way, so other products may lie lower, and the barrier to it wasn't calculated. In that functional it lies at -1.87 eV from the clean slab and the free adsorbate.", "series": ["Core levels of the products of the adsorption of compounds of Mo on fluorinated wurtzite ZnO(10-10), with 11.9 F per nm², changing the ligands", "Core levels of the products of the adsorption of MoO2Cl2 on fluorinated crystalline oxides, changing the oxide", "Core levels of the products of the adsorption of MoO2Cl2 on wurtzite ZnO(10-10), changing how the surface is ended"], "slab": "The slab was cut from the bulk crystal, with 4 bilayers, of which the lowest 2 are held. Some of the top layer's O were each exchanged for two F, at places that were sought with the learned potential PET-MAD and ranked in r²SCAN+rVV10. That layer is an oxyfluoride, with about a quarter of the F below the surface. Its back has the same ending, which is held too. Here its cell has 32 F, 64 Zn, 50 O, Mo and 2 Cl in all, on 1.34 nm², which makes 0.75 of the added species per nm². The clean face is metastable, as a rearranged form of a slab of 144 atoms lies about 1.6 eV lower in r²SCAN+rVV10.", "definition": "A binding energy is the energy that takes one electron out of that atom's core shell, with the other electrons relaxed and the nuclei held, as in the main line of an X-ray photoelectron spectrum (XPS). It counts from the clean face's vacuum level, with the substrate's own lines held where they are on the clean face, as spectra are aligned in practice. A measured spectrum counts from the sample's Fermi level, and so lies several eV lower, so it's the distances between the lines here, the substrate's included, that compare with one. A shift is this line less the other, so that a positive one is a higher binding energy. Its initial-state part is the change in the depth of the shell's Kohn–Sham level without a hole, and its final-state part is the rest, which is negative where the hole is better screened. Satellites, multiplets and vibrations are left out.", "method": "Plane-wave PAW DFT in VASP 6.6.1, in r²SCAN, HSE06 and PBEsol, all on that one structure, with a cutoff of 450 eV, real-space projectors, Gaussian smearing of 0.05 eV, the Γ point, and the Coulomb kernel cut off across the vacuum. The PAW files are F, Zn, O, Mo_sv and Cl_GW. Each energy is the difference of two self-consistent total energies, with and without the hole (ΔSCF). The hole is spherical and has no spin, and the rest of the core is frozen. The runs have no spin. The electron leaves the slab. Our own classical correction turns the thin slab, with a hole in every cell, into a thick solid with one hole. It treats the hole as a charge in a layered dielectric (after Komsa and Pasquarello, Phys. Rev. Lett. 110, 095505, 2013), whose permittivity is the slab's own answer to a field in r²SCAN. With a hole the bands' fillings are held, with few or no empty bands, so VASP's warnings of too few bands and of their order are expected. The energy is minimised until a step gains under 3 meV, or for at most 16 steps (twice, if those still gain over 30), in PBEsol from the ground state's orbitals, and then in each other functional from the last one's. That aims at the state which grows out of the ground state, though where the hole pulls an empty level down, electrons can drift into it. Charges are Bader's, from critic2, and count the hole's own. They're only a rough guide to a shift, since a hole makes its atom's basin swell, and the border between two atoms of one element moves easily. So a species' gain of Bader electrons overstates what the hole draws from the slab, most of all where its atom is bonded to the surface. A bond here is a distance within about 0.4 Å of the sum of two covalent radii.", "scale": "", "known_errors": "Our lab check was on OH, water and small molecules on oxides, half of them on TiO₂. r²SCAN missed 14 measured shifts between two lines of one element in one sample by 0.30 eV on average, or 11% of their mean size (HSE06 by 0.31 eV and PBEsol by 0.29 eV), and by 1.1 at most, and had the right sign in 14 of the 14 of 0.2 eV or more. It missed 4 distances between lines of unlike elements by 0.34 eV on average, or 0.16% (HSE06 by 0.26 eV and PBEsol by 0.53 eV), and by 0.5 at most. That met our own marks. It had no case like this one, with such a species on this sort of substrate, so these values' errors may be larger. A transition metal's own line in a compound is less sure: r²SCAN missed 6 measured shifts of Ti, Cr, Fe and Co between gases by 0.45 eV on average, or 18% (HSE06 by 0.30 eV). The scale of Mo and Zn is set in a metallic crystal, and carries over to other materials less well. On such scales r²SCAN's binding energies of gases were off from measurements by -0.1 to +0.1 eV for Sn, -1.2 to -0.3 eV for Ti, -1.1 to -0.3 eV for Cr, +0.3 to +0.4 eV for Fe and +0.2 to +0.9 eV for Co (at most 0.3%), and no other element was tested. A distance between such a line and another element's has that error too, and shifts between like compounds should be surer. On the molecules by which we chose the PAW files, r²SCAN's shifts differed on average from those of all-electron PySCF, whose whole core relaxes, by 0.17 eV for Mo (3%; 4 molecules; 0.04 eV in the final-state part alone), 0.09 eV for Cl (3%; 7 molecules; 0.03 eV in the final-state part alone), 0.03 eV for O (2%; 8 molecules; 0.05 eV in the final-state part alone), 0.14 eV for Zn (6%; 3 molecules; 0.29 eV in the final-state part alone) and 0.03 eV for F (3%; 8 molecules; 0.01 eV in the final-state part alone). In tests on a few insulators and semiconductors, a line moved by 0.03 eV on average and 0.16 at most with the holes twice as far apart, at the same coverage (21 holes, in PBEsol); by 0.03 eV on average and 0.10 at most with a thicker slab (9 holes, in PBEsol); by 0.01 eV on average and 0.08 at most with a finer k-mesh (15 holes, in PBEsol); by 0.03 eV on average and 0.13 at most with a cutoff of 600 eV and exact projectors (9 holes, in r²SCAN). Between our thin slabs of one compound, the distance of the substrate's own lines from each other varies by up to about 0.4 eV (0.7 in SrTiO₃). No shift of a surface species from a free molecule was checked against measurements, and such a one also has the error of the face's vacuum level. The lines are for this coverage, and include the field of the species in the other cells. In three PBEsol tests outside metals, a quarter of the coverage moved a line by 0.14 to 0.37 eV, or 14 to 27% of the species' change to the vacuum level. A line also depends on its structure: bonds 0.02 Å shorter moved one molecule's Hf 4f by 0.22 eV.", "not_calculated": "The lines of 7 further sorts of atom in or beside the species.", "substrate": {"about": "Its own lines are of a hole on one atom near the clean slab's middle, which is only 6 Å under its outermost atoms, moved by their initial-state shifts to the mean of that element's atoms there.", "binding_energy_eV": {"Zn 2p3/2": {"r²SCAN": 1027.9, "HSE06": 1028.14, "PBEsol": 1027.7}, "O 1s": {"r²SCAN": 537.17, "HSE06": 537.24, "PBEsol": 537.19}}, "standard_deviation_of_those_atoms'_levels_in_r²SCAN_eV": {"Zn": 0.08, "O": 0.09}, "electronic_permittivity_in_the_slab's_middle_in_r²SCAN": 4.3, "change_of_the_vacuum_level_from_the_clean_face's_in_r²SCAN_eV": -0.28}, "lines": [{"line": "Mo 3d5/2", "atom": "Mo1", "which_is": "Mo in ClMoO2, bonded to 2 O and Cl, and to O and F of the surface", "atoms_like_it_with_itself": 1, "bond_lengths_ang": {"O": [1.67, 1.74], "Cl": [2.28], "surface O": [1.9], "surface F": [2.25]}, "height_over_the_clean_face's_outermost_heavy_atom_ang": 0.1, "doubt": "Its energy was slow to settle, probably as electrons drifted into a level that the hole pulls down. So every functional's value may include some or all of that transfer, and a measured line may be split, or lie higher. The functionals differ by over 1 eV, which is far more than usual.", "binding_energy_eV": {"r²SCAN": 239.25, "HSE06": 240.26, "PBEsol": 238.62}, "shifts": [{"from": "free MoO2Cl2's Mo bonded to 2 O and 2 Cl", "eV": {"r²SCAN": -0.36, "HSE06": -0.02, "PBEsol": -0.52}, "initial-state_part_in_r²SCAN_eV": 1.27, "final-state_part_in_r²SCAN_eV": -1.63}], "in_r²SCAN": {"bader_charge_without_and_with_the_hole_e": [2.59, 2.29], "species'_gain_of_bader_electrons_with_the_hole": 0.56, "correction_for_the_hole's_images_already_included_eV": 2.68}}, {"line": "Cl 2p3/2", "atom": "Cl2", "which_is": "Cl, bonded to 3 Zn of the surface", "atoms_like_it_with_itself": 1, "bond_lengths_ang": {"surface Zn": [2.35, 2.4, 2.49]}, "height_over_the_clean_face's_outermost_heavy_atom_ang": -0.8, "binding_energy_eV": {"r²SCAN": 205.97, "HSE06": 206.11, "PBEsol": 205.83}, "shifts": [{"from": "free MoO2Cl2's Cl bonded to Mo", "eV": {"r²SCAN": -0.57, "HSE06": -0.48, "PBEsol": -0.73}, "initial-state_part_in_r²SCAN_eV": 0.79, "final-state_part_in_r²SCAN_eV": -1.36}], "in_r²SCAN": {"bader_charge_without_and_with_the_hole_e": [-0.59, 0.04], "species'_gain_of_bader_electrons_with_the_hole": 0.33, "correction_for_the_hole's_images_already_included_eV": 2.57}}, {"line": "O 1s", "atom": "O3", "which_is": "O in ClMoO2, bonded to Mo, and to Zn of the surface", "atoms_like_it_with_itself": 1, "bond_lengths_ang": {"Mo": [1.74], "surface Zn": [1.99]}, "height_over_the_clean_face's_outermost_heavy_atom_ang": 0.0, "doubt": "Its energy was slow to settle, probably as electrons drifted into a level that the hole pulls down. So every functional's value may include some or all of that transfer, and a measured line may be split, or lie higher. ", "binding_energy_eV": {"r²SCAN": 537.83, "HSE06": 538.01, "PBEsol": 537.76}, "shifts": [{"from": "the substrate's own line", "eV": {"r²SCAN": 0.66, "HSE06": 0.76, "PBEsol": 0.57}, "initial-state_part_in_r²SCAN_eV": 0.64, "final-state_part_in_r²SCAN_eV": 0.02}, {"from": "free MoO2Cl2's O bonded to Mo", "eV": {"r²SCAN": -0.56, "HSE06": -0.43, "PBEsol": -0.7}, "initial-state_part_in_r²SCAN_eV": 0.82, "final-state_part_in_r²SCAN_eV": -1.38}], "in_r²SCAN": {"bader_charge_without_and_with_the_hole_e": [-0.93, -0.62], "species'_gain_of_bader_electrons_with_the_hole": 0.38, "correction_for_the_hole's_images_already_included_eV": 2.71}}, {"line": "Cl 2p3/2", "atom": "Cl4", "which_is": "Cl in ClMoO2, bonded to Mo", "atoms_like_it_with_itself": 1, "bond_lengths_ang": {"Mo": [2.28]}, "height_over_the_clean_face's_outermost_heavy_atom_ang": 0.9, "binding_energy_eV": {"r²SCAN": 205.81, "HSE06": 206.02, "PBEsol": 205.67}, "shifts": [{"from": "free MoO2Cl2's Cl bonded to Mo", "eV": {"r²SCAN": -0.74, "HSE06": -0.57, "PBEsol": -0.9}, "initial-state_part_in_r²SCAN_eV": 0.56, "final-state_part_in_r²SCAN_eV": -1.3}], "in_r²SCAN": {"bader_charge_without_and_with_the_hole_e": [-0.45, 0.14], "species'_gain_of_bader_electrons_with_the_hole": 0.28, "correction_for_the_hole's_images_already_included_eV": 2.81}}, {"line": "O 1s", "atom": "O5", "which_is": "O in ClMoO2, bonded to Mo", "atoms_like_it_with_itself": 1, "bond_lengths_ang": {"Mo": [1.67]}, "height_over_the_clean_face's_outermost_heavy_atom_ang": 1.2, "doubt": "Its energy was slow to settle, probably as electrons drifted into a level that the hole pulls down. So every functional's value may include some or all of that transfer, and a measured line may be split, or lie higher. ", "binding_energy_eV": {"r²SCAN": 537.91, "HSE06": 538.17, "PBEsol": 537.8}, "shifts": [{"from": "the substrate's own line", "eV": {"r²SCAN": 0.73, "HSE06": 0.93, "PBEsol": 0.61}, "initial-state_part_in_r²SCAN_eV": 0.74, "final-state_part_in_r²SCAN_eV": -0.01}, {"from": "free MoO2Cl2's O bonded to Mo", "eV": {"r²SCAN": -0.49, "HSE06": -0.27, "PBEsol": -0.67}, "initial-state_part_in_r²SCAN_eV": 0.91, "final-state_part_in_r²SCAN_eV": -1.4}], "in_r²SCAN": {"bader_charge_without_and_with_the_hole_e": [-0.71, -0.47], "species'_gain_of_bader_electrons_with_the_hole": 0.38, "correction_for_the_hole's_images_already_included_eV": 2.73}}, {"line": "Zn 2p3/2", "atom": "Zn6", "which_is": "surface Zn bonded to 2 O and 2 F, and to Cl of the species", "atoms_like_it_with_itself": 1, "bond_lengths_ang": {"O": [1.98, 1.99], "F": [2.01, 2.02], "species Cl": [2.4]}, "height_over_the_clean_face's_outermost_heavy_atom_ang": -2.7, "binding_energy_eV": {"r²SCAN": 1028.67, "HSE06": 1028.92, "PBEsol": 1028.36}, "shifts": [{"from": "the substrate's own line", "eV": {"r²SCAN": 0.77, "HSE06": 0.78, "PBEsol": 0.66}, "initial-state_part_in_r²SCAN_eV": 0.45, "final-state_part_in_r²SCAN_eV": 0.32}], "in_r²SCAN": {"bader_charge_without_and_with_the_hole_e": [1.36, 1.95], "correction_for_the_hole's_images_already_included_eV": 2.48}}, {"line": "O 1s", "atom": "O7", "which_is": "surface O bonded to 2 Zn, and to Mo of the species", "atoms_like_it_with_itself": 1, "bond_lengths_ang": {"Zn": [1.99, 1.99], "species Mo": [1.9]}, "height_over_the_clean_face's_outermost_heavy_atom_ang": -1.7, "binding_energy_eV": {"r²SCAN": 538.0, "HSE06": 538.12, "PBEsol": 537.92}, "shifts": [{"from": "the substrate's own line", "eV": {"r²SCAN": 0.82, "HSE06": 0.88, "PBEsol": 0.73}, "initial-state_part_in_r²SCAN_eV": 0.75, "final-state_part_in_r²SCAN_eV": 0.07}], "in_r²SCAN": {"bader_charge_without_and_with_the_hole_e": [-1.16, -0.75], "correction_for_the_hole's_images_already_included_eV": 2.6}}, {"line": "F 1s", "atom": "F8", "which_is": "surface F bonded to 2 Zn, and to Mo of the species", "atoms_like_it_with_itself": 1, "bond_lengths_ang": {"Zn": [2.05, 2.16], "species Mo": [2.25]}, "height_over_the_clean_face's_outermost_heavy_atom_ang": -0.1, "binding_energy_eV": {"r²SCAN": 691.54, "HSE06": 691.63, "PBEsol": 691.37}, "in_r²SCAN": {"bader_charge_without_and_with_the_hole_e": [-0.77, -0.05], "correction_for_the_hole's_images_already_included_eV": 2.67}}, {"line": "Zn 2p3/2", "atom": "Zn9", "which_is": "surface Zn bonded to 3 O, and to Cl of the species", "atoms_like_it_with_itself": 1, "bond_lengths_ang": {"O": [1.88, 1.97, 1.98], "species Cl": [2.49]}, "height_over_the_clean_face's_outermost_heavy_atom_ang": -2.6, "binding_energy_eV": {"r²SCAN": 1028.13, "HSE06": 1028.35, "PBEsol": 1027.9}, "shifts": [{"from": "the substrate's own line", "eV": {"r²SCAN": 0.23, "HSE06": 0.22, "PBEsol": 0.2}, "initial-state_part_in_r²SCAN_eV": 0.14, "final-state_part_in_r²SCAN_eV": 0.09}], "in_r²SCAN": {"bader_charge_without_and_with_the_hole_e": [1.25, 1.82], "correction_for_the_hole's_images_already_included_eV": 2.46}}], "agreement_of_the_functionals": {"shifts_whose_sign_they_agree_on": 9, "shifts_whose_sign_they_disagree_on": 0, "other_shifts_within_0.1_eV_of_zero_in_one_or_more": 1, "their_mean_span": "0.26 eV, or 43% of the shifts' mean size"}, "clean_face's_top_atoms'_binding_energies_in_r²SCAN_eV": ["F bonded to 2 Zn, 0.0 Å deep: 690.70", "Zn bonded to 2 O and 2 F, 1.2 Å deep: 1028.17", "O bonded to 3 Zn, 1.8 Å deep: 536.53", "F bonded to 3 Zn, 1.9 Å deep: 691.98", "Zn bonded to 3 F and O, 1.4 Å deep: 1028.73", "Zn bonded to 3 O and F, 2.6 Å deep: 1027.94", "O bonded to 4 Zn, 2.6 Å deep: 536.99", "F bonded to 2 Zn, 0.6 Å deep: 691.15"], "structure": {"about": "In Å, with z along the outward normal. The atoms with lines are numbered, and the rest of the species and the slab's nearest atoms follow.", "cell_ang": [[12.903, 0.0, 0.0], [0.0, 10.392, 0.0], [0.0, 0.0, 25.0]], "atoms": ["Mo1 0.00 0.00 0.00", "Cl2 -3.57 0.26 -0.94", "O3 -0.51 1.66 -0.09", "Cl4 2.10 0.39 0.80", "O5 -1.03 -0.69 1.11", "Zn6 -2.06 -0.09 -2.77", "O7 -0.35 -0.44 -1.82", "F8 0.96 -2.02 -0.26", "Zn9 -5.35 0.34 -2.68", "O -6.89 -0.29 -1.82", "O -5.26 2.31 -2.69", "O -1.94 -0.34 -4.73", "O -5.22 -0.30 -4.55", "Zn 1.05 0.49 -2.88", "Zn -0.04 3.34 -1.05", "F -2.11 1.89 -3.08", "F -3.27 -1.69 -3.00", "Zn -0.29 -3.12 -1.46", "Zn 2.70 -2.30 -1.51", "Zn -3.77 2.56 -1.40", "O 1.37 -2.98 -2.69", "F -2.20 3.59 -1.22", "F 1.66 3.45 -0.09", "Zn -8.32 0.19 -2.84", "Zn -2.02 -2.31 -4.78", "F -2.06 -2.81 -0.73", "F -10.13 -0.36 -2.15", "O 1.22 2.37 -2.59", "Zn -3.89 -2.79 -1.44", "Zn -5.23 2.87 -4.55", "Zn -6.77 -2.14 -1.32", "Zn -5.20 -2.29 -4.47", "O 1.21 -0.34 -4.59"]}, "run_times": ["the ground state of a slab in VASP, in PBEsol and then r²SCAN and then HSE06, with its answer to a field (149 atoms): 3,137 s on 16 vCPUs (AMD EPYC).", "a core hole of a slab in VASP, in PBEsol and then r²SCAN and then HSE06, 9 runs (149 atoms): 2,848 to 6,463 s each on 16 vCPUs (AMD EPYC, Intel Xeon)."]}